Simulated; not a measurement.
{"formula": "UH12C8O6", "space_group": "P-1", "property": "electronic permittivity and Born charges", "method": {"name": "HSE06 perturbation theory, with the ions held, on the structure from r²SCAN+rVV10", "program": "dft", "known_error": "In our tests of HSE06 on 19 crystals without moments, the electronic permittivity was typically 2% from the measured one, and at worst 35% too low, but no tested crystal was molecular or hydrogen-bonded or had Pa or a heavier actinide."}, "notes": ["The indices and the reflectance, at normal incidence, hold well below the gap and above the vibrations, and the polarisability is by Clausius and Mossotti's relation. A single permittivity is a mean over directions, and the single index and the reflectance follow from the mean electronic permittivity. The principal indices are listed lowest first, and the birefringence is their spread.", "Tensors have x along a and y in the plane of a and b, and a Born tensor is that of the atom at its site's listed position, with a row for each direction of the field. An element's sites are numbered in the structure's order.", "The structure's stability wasn't tested in HSE06.", "The values leave out spin–orbit coupling.", "The remaining notes are on the crystal's structure and ground state.", "The gap in r²SCAN+rVV10 is typically 20 to 30% too narrow, by our tests.", "With spin–orbit coupling a gap in r²SCAN+rVV10 is usually too narrow, so it needn't be nearer the real one than the gap without."], "structure": {"cell": {"a": 4.365, "b": 5.372, "c": 10.487, "alpha": 80.05, "beta": 80.95, "gamma": 85.37}, "sites": [["U", "1a", 0, 0, 0], ["H", "2i", 0.1954, 0.7815, 0.6845], ["H", "2i", 0.2144, 0.5681, 0.3398], ["H", "2i", 0.213, 0.1805, 0.5163], ["H", "2i", 0.2975, 0.5913, 0.5626], ["H", "2i", 0.3056, -0.0017, 0.3908], ["H", "2i", 0.3145, 0.3812, 0.2198], ["C", "2i", 0.3932, 0.6966, 0.6264], ["C", "2i", 0.4092, 0.096, 0.456], ["C", "2i", 0.416, 0.4822, 0.2838], ["C", "2i", 0.4157, 0.3063, 0.8027], ["O", "2i", 0.0502, 0.738, 0.9161], ["O", "2i", 0.149, 0.2553, 0.7877], ["O", "2i", 0.4654, 0.8295, 0.1016]], "relaxed_in": "r²SCAN+rVV10", "starting_structure": "a measured one from the Crystallography Open Database"}, "values": {"electronic_permittivity": 2.74, "refractive_index": 1.65, "principal_refractive_indices": [1.583, 1.668, 1.71], "birefringence": 0.127, "reflectance_below_the_gap": 0.061, "electronic_polarisability_Å3_per_formula_unit": 20.9, "electronic_permittivity_tensor": [[2.8, 0.07, -0.01], [0.07, 2.69, -0.19], [-0.01, -0.19, 2.72]], "born_charges_e": [{"site": "U", "mean": 4.88, "tensor": [[4.89, 0.1, -0.45], [0.09, 5.33, 0.24], [-0.06, 0.44, 4.43]]}, {"site": "H1", "mean": 0.01, "tensor": [[-0.02, 0.12, 0.07], [0.09, -0.01, 0.02], [0.05, -0.02, 0.06]]}, {"site": "H2", "mean": 0.09, "tensor": [[0.2, 0.03, 0.14], [0.09, 0.02, -0.02], [0.07, 0.02, 0.05]]}, {"site": "H3", "mean": -0.03, "tensor": [[-0.05, 0.14, 0.14], [0.11, -0.03, -0.04], [0.11, -0.03, -0.02]]}, {"site": "H4", "mean": -0.03, "tensor": [[-0.03, -0.12, -0.14], [-0.09, -0.03, -0.07], [-0.12, -0.05, -0.03]]}, {"site": "H5", "mean": -0.05, "tensor": [[-0.02, -0.13, -0.14], [-0.09, -0.06, -0.06], [-0.11, -0.07, -0.07]]}, {"site": "H6", "mean": 0.06, "tensor": [[0.16, -0.08, -0.04], [0.03, 0.02, 0.05], [-0.04, 0.02, 0]]}, {"site": "C1", "mean": 0.09, "tensor": [[0.02, 0.03, 0], [0, 0.11, 0.03], [0.06, 0.07, 0.13]]}, {"site": "C2", "mean": 0.11, "tensor": [[0.1, 0, 0], [0.01, 0.09, 0.08], [0, 0.09, 0.13]]}, {"site": "C3", "mean": -0.17, "tensor": [[-0.23, -0.17, 0.14], [-0.32, -0.14, 0.17], [0.25, 0.17, -0.15]]}, {"site": "C4", "mean": 1.8, "tensor": [[2.4, 0.21, 0.7], [0.34, 1.33, -0.89], [0.12, -0.9, 1.67]]}, {"site": "O1", "mean": -1.23, "tensor": [[-0.62, -0.02, 0.02], [-0.04, -2.05, -0.83], [-0.03, -0.82, -1.02]]}, {"site": "O2", "mean": -1.43, "tensor": [[-2.09, -0.52, 0.21], [-0.27, -0.89, 0.56], [-0.01, 0.42, -1.31]]}, {"site": "O3", "mean": -1.64, "tensor": [[-2.26, 0.47, -0.87], [0.12, -1.03, 0.88], [-0.32, 0.86, -1.64]]}]}, "ground_state": {"method": "r²SCAN+rVV10", "program": "dft", "energy_above_hull_meV_per_atom": 107, "magnetic_order": "none"}, "notes_on_the_results": {"notes": ["Light that passes straight through the layers has indices of 1.666 and 1.709, which differ by 0.043.", "The remaining notes are on the crystal's structure and ground state.", "Its volume ends 6% smaller than in the measured structure from which it began. The calculation leaves out thermal and zero-point expansion."]}, "run_times": {"this_property": ["HSE06 single point (27 atoms, 24 k-points): 80 s on 16 vCPUs (AMD EPYC).", "HSE06 DFPT permittivity and Born charges with their ground state (27 atoms, 24 k-points): 6.7 min on 16 vCPUs (AMD EPYC).", "Together these used 2.1 vCPU-hours."]}}